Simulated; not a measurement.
{"fragment": "CHC", "formula": "C2H", "covered_by": "O*, 15 in the cell, or 13.0 a nm²", "face": "NiSi(111)", "about": "Part of a network of reactions for the thermal atomic layer deposition of NiSi on itself. The slab was cut from the crystal at rev-vdW-DF2's lattice (a = 5.156, b = 3.364, c = 5.600 Å), and is 8.2 Å thick, with its lowest 57% of atoms held and Ni and Si outermost. In rev-vdW-DF2 it had the lowest surface energy, by only 1 to 3%, of 39 endings of 9 low-index faces that aren't polar, each in its smallest cell, at chemical potentials midway between those of the film's equilibria with its two neighbouring solids. In rev-vdW-DF2's tests of this slab with Cl, CO and an adatom, a finer k-mesh than the energies' moved an energy of adsorption by up to 0.01 eV (0.8%), a wider cell (where the site was the same) by 0.009 eV (0.7%), and more held layers by 0.03 eV (2.3%), where the percentages are of those energies' mean size.", "method": "Plane-wave PAW DFT in our DFT code. rev-vdW-DF2 made the structures and vibrations, from starts that learned potentials proposed, and r²SCAN+rVV10, optB88-vdW and RPBE are single points on those structures. optB88-vdW is close kin to rev-vdW-DF2, so their agreement shows little. RPBE has no dispersion, so it binds large fragments too weakly, to the slab and to each other. A star marks what is adsorbed. Energies are electronic, with no zero-point energy unless they say so. PET-MAD ran with D3 dispersion. The slab is Ni42Si48, with its lowest 51 atoms held, in a cell of 1.16 nm² by 22.5 Å, with a dipole correction. Its k-mesh is 2×2 shifted for structures and 3×3 shifted for energies, which are extrapolated from a Gaussian smearing of 0.2 eV. Each energy had a search for lower electronic states. rev-vdW-DF2's also tested for a magnet, and the other methods have spin only where it found one. In a bond or a structure the slab's atoms are marked (s) and the layer's (l), and z is from the slab's highest atom under the layer alone. Atoms count as bonded within 1.22 times the sum of their covalent radii plus 0.1 Å, and hollows of different stacking aren't told apart. Wavenumbers are with the slab held still, so by the reduced mass the stretch of a bond to one of its atoms is too low, by up to about half where that atom is much the lighter. The layer is held still too, so the stretch of a heavy atom's bond to one of its light atoms can be several times too low. The layer's copies are spectators, and whatever the equation names is added to them. Every structure has that same count, which stay whole on the slab but are arranged anew, and its energy is taken against the layer alone, as its own search arranged it, which needn't be the lowest way. What is added can squeeze the spectators into the rest of a small cell, which can cost more than on a wide face at this coverage. Only a metal atom that is added, bare or in a complex, may bond to spectators, and not if one of its ligands is their like. Any other bond to one counts as another species, and so as another step. Whether such a layer would form, or last at a process's temperature, isn't tested here.", "the_layer_alone_in_rev-vdW-DF2": {"copies_by_their_bonds": {"O to 2 Si": 9, "O to 1 Ni and 2 Si": 3, "O to 2 Ni and 1 Si": 2, "O to 3 Si": 1}, "copies_under_a_slab_atom": 1, "it_rebuilds_the_face": "It moves atoms of the slab by up to about 1.6 Å."}, "known_errors": ["Against 9 binding energies of H, O and small molecules on Ru, Rh and Ir, derived from measurements, the mean absolute error was 0.33 eV (29% of the mean size) in rev-vdW-DF2, 0.49 (43%) in r²SCAN+rVV10, 0.33 (29%) in optB88-vdW and 0.29 (25%) in RPBE. In rev-vdW-DF2, all of them were too strong. RPBE's error is mostly that of NH₃ and two alkanes, which it binds too weakly or not at all. In rev-vdW-DF2, 7 differences between them of over 0.2 eV (0.61 on average) were 25% off, and 100% had the right sign. So rev-vdW-DF2 missed our pass mark (0.2 eV and 25%, with differences under 50% off and 85% right in sign). Trends between faces are barely tested. No measured case had a halogen, a precursor or a large ligand, or was on Mo or a compound.", "That check is of clean faces. Among spectators only two values were checked, water's binding among O on Ru and CO's barrier to burning among O on Rh (with 0.44 of a layer, against the measured 0.5), and the mean absolute error was 0.18 eV (20% of the mean size) in rev-vdW-DF2, 0.33 (37%) in r²SCAN+rVV10, 0.18 (21%) in optB88-vdW and 0.27 (30%) in RPBE. These are too few for a pass.", "A lower arrangement may exist. A fragment that is no step's reactant has seldom had such a start.", "Of 161 random states and tops on covered faces, a search twice as long from another seed found one lower by over 0.1 eV for 29 (18%), by 1.12 eV at most, and only a higher one for 25. It found one for 1 of the 2 that had none.", "In 14 random cases with no spin in the narrower cells, VASP's r²SCAN+rVV10 gave the saddles' heights over their two ends within 0.008 eV of this program's on average (1.0% of their mean size), and 0.04 eV at worst."], "search": "The learned potential PET-MAD relaxed 118 starts, and then 96 changes to the lowest. Some were set aside, as one of the slab's atoms left its site (22 starts); it bonded to a spectator (4 starts); two spectators came within bonding distance (2 starts); it broke up (1 start); a spectator rose out of contact with the slab (1 start). Another learned potential relaxed the lowest again. DFT relaxed 5 of the proposed structures.", "reaction": "2 CH4(g) → CHC* + 3.5 H2(g)", "its_energy_eV": {"covered": {"r²SCAN+rVV10": 1.55, "optB88-vdW": 1.61, "RPBE": 2.46, "signs": "agree"}, "clean": {"rev-vdW-DF2": 3.0, "r²SCAN+rVV10": 3.21, "optB88-vdW": 3.02, "RPBE": 3.65}}, "rise_from_the_clean_face_eV": {"r²SCAN+rVV10": -1.67, "optB88-vdW": -1.41, "RPBE": -1.18, "signs": "agree"}, "in_rev-vdW-DF2": {"bonded": "C to 1 Ni and 2 Si; C to 2 Ni and 1 Si", "bonded_on_the_clean_face": "C to 1 Ni and 2 Si; C to 1 Ni and 1 Si", "bonds_to_the_slab_Å": {"C1–Si(s)": [1.86, 1.87], "C1–Ni(s)": [2.12], "C2–Si(s)": [1.85], "C2–Ni(s)": [2.22, 2.29]}, "own_bonds_Å": {"C1–C2": 1.42, "C2–H3": 1.11}, "bader_charge_e": -2.27, "bader_charges_e": {"C1": -1.48, "C2": -0.87, "H3": 0.08}, "work_function_eV": {"the_layer_alone": 5.88, "with_it": 5.83}, "wavenumbers_cm-1": "270 417 449 627 700 778 1110 1246 2826", "to_the_nearest_spectators_Å": ["C1–O(l) 2.64", "C2–O(l) 2.69", "C2–O(l) 3.02"], "structure_Å": "C1 0.00 0.00 -0.33; C2 0.72 -1.22 -0.35; H3 1.80 -1.21 -0.07; Ni(s) 0.22 -0.35 -2.41; Si(s) -1.86 -0.13 -0.38; Si(s) 0.73 1.69 -0.58; Ni(s) 1.94 -2.01 -2.03; Si(s) -0.26 -2.76 -0.65; O(l) -0.69 2.55 -0.35; O(l) -1.87 -1.97 -0.29; O(l) -0.09 -4.01 0.46"}, "notes_on_the_results": {"doubts": ["CHC*, with the layer, moves an atom of the slab by about 1.92 Å, so it doesn't simply lie on the face as that was cut."]}, "run_times": ["a search for a fragment's layers with the learned potential PET-MAD (111 atoms): 2,216 s on 16 vCPUs (AMD EPYC).", "anneals by molecular dynamics, and relaxations with a learned potential, and not DFT (105 atoms): 117 s on one shared H100.", "relaxations with a learned potential, and not DFT, 2 runs (105 to 108 atoms): 2 s each on one shared H100.", "rev-vdW-DF2 relaxation of a slab in our DFT code, 8 runs (105 to 108 atoms): 101 to 250 s each on 16 vCPUs (AMD EPYC, Intel Xeon).", "rev-vdW-DF2 single point on a slab in our DFT code, with a search for lower electronic states, 5 runs (105 to 108 atoms): 22 to 653 s each on 16 vCPUs (AMD EPYC, Intel Xeon).", "a search for a fragment's poses with the learned potential PET-MAD (93 atoms): 134 s on 16 vCPUs (AMD EPYC).", "a search for a fragment's poses among spectators with the learned potential PET-MAD (108 atoms): 1,935 s on 16 vCPUs (Intel Xeon).", "r²SCAN+rVV10 single point on a slab in our DFT code, with a search for lower electronic states, 3 runs (105 to 108 atoms): 137 to 472 s each on 16 vCPUs (AMD EPYC, Intel Xeon).", "optB88-vdW single point on a slab in our DFT code, with a search for lower electronic states, 3 runs (105 to 108 atoms): 62 to 162 s each on 16 vCPUs (AMD EPYC, Intel Xeon).", "RPBE single point on a slab in our DFT code, with a search for lower electronic states, 3 runs (105 to 108 atoms): 42 to 111 s each on 16 vCPUs (AMD EPYC, Intel Xeon).", "rev-vdW-DF2 force constants of an adsorbate by finite differences in our DFT code (108 atoms): 492 s on 16 vCPUs (Intel Xeon)."]}